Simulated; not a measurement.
{"formula": "La3AgSiS7", "space_group": "P6_3", "property": "electronic permittivity and Born charges", "method": {"name": "HSE06 perturbation theory, with the ions held, on the structure from r²SCAN", "program": "dft", "known_error": "In our tests of HSE06 on 19 crystals without moments, the electronic permittivity was typically 2% from the measured one, and at worst 35% too low."}, "notes": ["Those differ slightly, which adds to the error of any difference between the runs, and can by itself fail a check.", "The indices and the reflectance, at normal incidence, hold well below the gap and above the vibrations, and the polarisability is by Clausius and Mossotti's relation. A single permittivity is a mean over directions, and the single index and the reflectance follow from the mean electronic permittivity. The principal indices are listed lowest first, and the birefringence is their spread.", "Tensors have x along a and y in the plane of a and b, and a Born tensor is that of the atom at its site's listed position, with a row for each direction of the field. An element's sites are numbered in the structure's order.", "The structure's stability wasn't tested in HSE06.", "The remaining notes are on the crystal's structure and ground state.", "r²SCAN puts Cu's and Ag's filled d levels too high, so such a compound's gap is typically 0.6 to 1.1 eV too narrow, and can close."], "caution": "Some of these results are doubtful; see the notes after them.", "values": {"electronic_permittivity": 6.14, "refractive_index": 2.48, "principal_refractive_indices": [2.47, 2.481, 2.481], "birefringence": 0.012, "reflectance_below_the_gap": 0.181, "electronic_polarisability_Å3_per_formula_unit": 41.8, "electronic_permittivity_tensor": [[6.16, 0, 0], [0, 6.16, 0], [0, 0, 6.1]], "born_charges_e": [{"site": "Ag", "mean": 0.55, "tensor": [[0.51, -0.01, 0], [0.01, 0.51, 0], [0, 0, 0.65]]}, {"site": "La", "mean": 4.15, "tensor": [[3.55, -0.14, -0.37], [-0.07, 4.79, -0.56], [-0.26, -0.17, 4.11]]}, {"site": "Si", "mean": 2.92, "tensor": [[2.71, 0.2, 0], [-0.2, 2.71, 0], [0, 0, 3.34]]}, {"site": "S1", "mean": -2.12, "tensor": [[-1.82, -0.03, 0], [0.03, -1.82, 0], [0, 0, -2.72]]}, {"site": "S2", "mean": -2.42, "tensor": [[-2.74, -0.2, -0.06], [-0.28, -1.71, 0.09], [0.04, 0.1, -2.83]]}, {"site": "S3", "mean": -2.18, "tensor": [[-2.61, 0.12, -0.01], [0.25, -2.22, 0.27], [-0.1, 0.2, -1.7]]}]}, "structure": {"cell": {"a": 10.497, "c": 5.817}, "sites": [["Ag", "2a", 0, 0, 0], ["La", "6c", 0.121, 0.3596, 0.0363], ["Si", "2b", "1/3", "2/3", 0.6251], ["S", "2b", "1/3", "2/3", 0.2638], ["S", "6c", 0.0868, 0.2637, 0.5243], ["S", "6c", 0.1194, 0.5935, 0.7659]], "relaxed_in": "r²SCAN", "starting_structure": "a measured one from the Crystallography Open Database"}, "ground_state": {"method": "r²SCAN", "program": "dft", "energy_above_hull_meV_per_atom": 0, "magnetic_order": "none"}, "notes_on_the_results": {"notes": ["The field's k-mesh was a little too coarse. So HSE06's response is corrected by two thirds of the change that r²SCAN shows from that mesh to a converged one, since HSE06's electronic permittivity changed by about that share in our tests. Uncorrected, the mean electronic permittivity is 6.07."]}, "run_times": {"this_property": ["HSE06 single point (24 atoms, 12 k-points): 32 s on 16 vCPUs (AMD EPYC).", "HSE06 DFPT permittivity and Born charges with their ground state (24 atoms, 12 k-points): 13 min on 32 vCPUs (AMD EPYC).", "r²SCAN DFPT permittivity and Born charges with their ground state (24 atoms, 12 k-points): 70 s on 16 vCPUs (AMD EPYC).", "r²SCAN DFPT permittivity and Born charges with their ground state (24 atoms, 45 k-points, further k-points of its own for the field's response): 58 s on 16 vCPUs (AMD EPYC).", "Together these used 7.7 vCPU-hours."]}}